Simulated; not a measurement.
{"formula": "La2Ni4RhSb3", "space_group": "P-4m2", "property": "Bader charges", "method": {"name": "r²SCAN, with Bader's analysis of the density", "program": "our DFT code", "known_error": "In our tests on over 100 crystals, our DFT code's and VASP's mean charges of an element differed by 0.01 e in the median, and by about 0.3 e at most, in perchlorates, where our DFT code's match a calculation with all the electrons."}, "notes": ["Sites are numbered by element in the order of the structure's list, and are given only where an element's atoms differ by 0.05 e or more.", "A Bader charge is not an oxidation state: in a salt it's usually smaller, and in an alloy it also counts how the atoms share the space.", "Our own script averages the atoms' charges, and gives any maximum of the density on a bond between two like atoms of a non-metal or metalloid to those atoms.", "Electrons between the atoms, as in an electride, count as an atom's unless the density has a maximum there.", "The values leave out spin–orbit coupling."], "values": {"mean_charges_e": {"La": 1.55, "Ni": -0.34, "Rh": -0.63, "Sb": -0.37}, "charges_of_unlike_sites_e": {"Ni1": -0.3, "Ni2": -0.3, "Ni3": -0.38, "Sb1": -0.21, "Sb2": -0.45}, "mean_basin_volumes_Å3": {"La": 21.4, "Ni": 14.8, "Rh": 20.0, "Sb": 23.4}}, "structure": {"cell": {"a": 4.32, "c": 10.305}, "sites": [["La", "2g", 0, 0.5, 0.254], ["Ni", "1a", 0, 0, 0], ["Ni", "1b", 0.5, 0.5, 0], ["Ni", "2g", 0, 0.5, 0.6288], ["Rh", "1c", 0.5, 0.5, 0.5], ["Sb", "1d", 0, 0, 0.5], ["Sb", "2g", 0, 0.5, 0.8726]], "relaxed_in": "r²SCAN", "starting_structure": "a calculated one from the Alexandria database"}, "ground_state": {"method": "r²SCAN", "program": "our DFT code", "energy_above_hull_meV_per_atom": 80, "magnetic_order": "none"}, "run_times": {"this_property": ["Our DFT code, r²SCAN single point with Bader charges (10 atoms, 512 k-points): 59 s on 4 vCPUs (AMD EPYC)."]}}